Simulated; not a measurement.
{"formula": "V0.733W0.267B", "space_group": "Cmcm", "property": "random alloy", "of": {"alloy": "V1-xWxB", "x": 0.267}, "method": {"name": "r²SCAN on a special quasirandom cell of 60 atoms, at 0 K and without the entropy of mixing", "program": "The DFT code, and icet 4.0 for the arrangement", "known_error": "We have no test on such alloys, and in our tests on eight alloys of two metals, the mixing energy missed the measured or fitted one by 17 meV per atom on average, and by 48 in Cu–Au."}, "notes": ["Neither end member was found to have moments, and the cell was calculated without spin.", "The distances are means over each shared site's 7 nearest atoms.", "The formation energy is relative to bcc V, bcc W and α-rhombohedral B.", "Our list of phases has no other structure of this formula, so none was compared."], "structure": {"cell": {"a": 3.079, "b": 8.121, "c": 2.996}, "sites": [[{"V": 0.733, "W": 0.267}, "4c", 0, 0.1466, 0.25], ["B", "4c", 0, 0.4373, 0.25]], "relaxed_in": "r²SCAN", "starting_structure": "one between the relaxed VB and WB, both begun in the structure of VB, which is a measured one from the Crystallography Open Database"}, "values": {"mixing_energy_meV_per_atom": -33.0, "interaction_parameter_eV_per_shared_site": -0.338, "formation_energy_eV_per_atom": -0.803, "density_g_per_cm3": 8.62, "volume_Å3_per_atom": 9.36, "volume_above_vegards_law_percent": 0.5, "mean_nearest_neighbour_distances_Å": {"V–B": 2.27, "W–B": 2.3}}, "ground_state": {"method": "r²SCAN", "program": "dft", "energy_above_hull_meV_per_atom": 3}, "notes_on_the_results": {"notes": ["Among measured and predicted phases the hull is of V5W3B8 (Amm2) and VB (Cmcm), and lies 36 meV per atom below the end members in this structure, from which the mixing energy is taken.", "The mixing energy takes the end members on the cell's own k-points, and would be −33.0 meV per atom with them on their usual meshes. In our tests on small cells of metals, the k-points left errors of up to 4 meV per atom in the mixing energy.", "The structure is the supercell's average, in VB's symmetry, and the atoms lie up to 0.06 Å from its sites. A learned potential took the relaxation's first steps, and DFT finished it."]}, "run_times": {"this_property": ["r²SCAN single point, 14 runs: from 5 s (4 atoms, 864 k-points, light settings) to 9 s (4 atoms, 864 k-points, spin-polarised, light settings) on 4 vCPUs (AMD EPYC), summing to 93 s.", "r²SCAN single point, 4 runs: from 6 s (8 atoms, 486 k-points, spin-polarised, light settings) to 3.2 min (60 atoms, 180 k-points) on 16 vCPUs (AMD EPYC), summing to 3.8 min.", "r²SCAN relaxation, 2 runs (4 atoms): 9 s (1,056 k-points, 6 steps) and 15 s (864 k-points, 5 steps) on 4 vCPUs (AMD EPYC).", "r²SCAN relaxation, 3 runs: from 10 s (4 atoms, 5,760 k-points, 5 steps) to 2.2 min (60 atoms, 80 k-points, 5 steps) on 16 vCPUs (AMD EPYC), summing to 2.5 min.", "r²SCAN single point with band energies, 2 runs (4 atoms): 9 s (1,200 k-points, bands at 876 k-points) and 18 s (1,080 k-points, bands at 775 k-points) on 4 vCPUs (AMD EPYC).", "The learned potential PET-MAD, first guess at the structure, which DFT may not use (4 atoms): 12 s on 4 vCPUs (AMD EPYC).", "The learned potential PET-MAD, relaxations of the shaken end members, with the choice of their supercell (60 atoms): 25 s on 4 vCPUs (AMD EPYC).", "icet and the learned potential PET-MAD, search for a special quasirandom structure, and its relaxation to start DFT from (60 atoms): 31 s on 4 vCPUs (AMD EPYC).", "Together these used 1.9 vCPU-hours.", "Its runs, timed or not, include those on its pure end members."]}}